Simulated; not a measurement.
{"formula": "ScPd12Sn3", "space_group": "P4/mmm", "property": "orbital make-up of the electronic states", "method": {"name": "r²SCAN, with Löwdin's projections of the states", "program": "our DFT code", "known_error": "In our tests on 61 crystals, our DFT code and VASP agreed within 0.05 eV on a centre and 1 point on a share nine times in ten, but another choice of orbitals often changes a share by 10 to 60% of itself, and typically moves a centre by 0.1 eV, or by 0.3 for an early metal's d and 0.7 for a metal's p."}, "notes": ["Our DFT code projects the states on free atoms' orbitals, made orthogonal by Löwdin's method, and our own script averages over energy, so counts and shares are approximate.", "A shell's centre is the mean energy of the middle 80% of its filled states, over all its element's atoms, and its marks are the means around their 10% and 90% points. Its count includes its share of the bonds, so a formally empty shell has one too.", "Energies are from the Fermi level, and states are counted down to −12 eV, or −17 for Sc 3d, Sn 5s and Sn 5p. A shell may have gaps between its marks, so its centre is a mean and needn't be a level. Weight in a distant band can pull a mark far out, and the centre too.", "Densities of states are of both spins, and are converged to about 5%, except beside narrow peaks and in dips. Those at the Fermi level are averaged over about 0.1 eV, so beside a steep edge they take in its tail.", "The rest of the states lies in shells that aren't named, such as most elements' outer s, or in no orbital, as between the atoms. Most metals' empty p shells aren't projected on, so their neighbours' counts and shares take in part of that weight.", "The d shell of Sc is wide enough to take in part of the neighbours' states, so its weight in the filled states and at the Fermi level can be too high.", "These states are calculated without spin–orbit coupling, which would split Sn 5p."], "values": {"filled_shells": {"Sc 3d": {"electrons_per_atom": 1.7, "centre_eV": -2.52, "lower_mark_eV": -4.6, "upper_mark_eV": -0.6}, "Pd 4d": {"electrons_per_atom": 9.4, "centre_eV": -2.75, "lower_mark_eV": -4.6, "upper_mark_eV": -1.0}, "Sn 5s": {"electrons_per_atom": 1.4, "centre_eV": -7.55, "lower_mark_eV": -9.5, "upper_mark_eV": -0.9}, "Sn 5p": {"electrons_per_atom": 2.4, "centre_eV": -4.31, "lower_mark_eV": -5.8, "upper_mark_eV": -1.5}}, "states_at_the_fermi_level_per_eV_per_atom": 0.18, "mean_states_per_eV_per_atom_in_ranges_from_the_fermi_level": {"−1.5 to 0 eV": 1.07, "−0.3 to 0 eV": 0.45, "0 to 0.3 eV": 0.17, "0 to 1.5 eV": 0.31}, "shares_at_the_fermi_level_percent": {"Pd 4d": 59, "Sn 5p": 12, "Sc 3d": 5, "Sn 5s": 2, "the rest": 23}, "states_at_the_fermi_level_per_eV_per_atom_of_its_element": {"Sc 3d": 0.14, "Pd 4d": 0.14, "Sn 5s": 0.017, "Sn 5p": 0.12}}, "structure": {"cell": {"a": 4.001, "c": 15.936}, "sites": [["Sc", "1a", 0, 0, 0], ["Pd", "1c", 0.5, 0.5, 0], ["Pd", "1d", 0.5, 0.5, 0.5], ["Pd", "2h", 0.5, 0.5, 0.2497], ["Pd", "4i", 0, 0.5, 0.1243], ["Pd", "4i", 0, 0.5, 0.3745], ["Sn", "1b", 0, 0, 0.5], ["Sn", "2g", 0, 0, 0.2491]], "relaxed_in": "r²SCAN", "starting_structure": "a calculated one from the Alexandria database"}, "ground_state": {"method": "r²SCAN", "program": "our DFT code", "energy_above_hull_meV_per_atom": 0, "magnetic_order": "none"}, "notes_on_the_results": {"notes": ["Within 1.5 eV of the Fermi level the density of states, per eV and atom and averaged over about 0.1 eV, is highest (1.86) at −1.35 eV. Within 1.5 eV of the Fermi level it is lowest (0.15) at +0.10 eV."]}, "run_times": {"this_property": ["Our DFT code, r²SCAN single point with density of states (16 atoms, 243 k-points, 1,280-point k-mesh for the density of states): 27 s on 16 vCPUs (AMD EPYC)."]}}